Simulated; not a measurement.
{"formula": "FeS2", "space_group": "Pnnm", "property": "spin–orbit splittings at the band edges", "method": {"name": "r²SCAN with spin–orbit coupling", "program": "dft", "known_error": "In our tests on 11 semiconductors with no atom heavier than tellurium, r²SCAN's split-off energies were typically 5% under the measured ones (in Carrier and Wei, arXiv:cond-mat/0403409), while its gaps are usually too narrow, and its spin splittings have had only one test against measurement (Sakano et al., arXiv:1205.3005)."}, "notes": ["The bands, and so the gap, were made self-consistent with spin–orbit coupling, with no atom moved.", "The crystal has an inversion, which with time reversal keeps every level twofold, so no band's spins are split.", "Coordinates of k are in the reciprocal axes of the conventional cell.", "The remaining notes are on the crystal's structure and ground state.", "The gap in r²SCAN is typically 20 to 30% too narrow, by our tests."], "structure": {"cell": {"a": 4.431, "b": 5.4, "c": 3.379}, "sites": [["Fe", "2a", 0, 0, 0], ["S", "4g", 0.201, 0.3778, 0]], "relaxed_in": "r²SCAN", "starting_structure": "a measured one from the Crystallography Open Database"}, "values": {"r²SCAN_gap_without_the_coupling_eV": 1.34, "r²SCAN_gap_with_the_coupling_eV": 1.32, "valence_top_at": "near k = (0.41, 0, 0)", "conduction_bottom_at": "zone-boundary point k = (0, 0.5, 0.5)", "valence_spin_splitting_meV": 0, "valence_spin_splitting_coefficient_α_eV_Å": 0, "conduction_spin_splitting_meV": 0, "conduction_spin_splitting_coefficient_α_eV_Å": 0}, "ground_state": {"method": "r²SCAN", "program": "dft", "energy_above_hull_meV_per_atom": 0, "magnetic_order": "none"}, "notes_on_the_results": {"notes": ["Without the coupling, neither edge is a threefold level that lies clear of the other bands, so no split-off energy is given."]}, "run_times": {"this_property": ["r²SCAN+SOC single point with band energies (6 atoms, 120 k-points, with a search for the band edges): 20 s on 16 vCPUs (AMD EPYC)."]}}